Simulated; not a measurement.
{"material": "amorphous Co₆₀P₂₅Zr₁₅", "nominal_atomic_percent": {"Co": 60.0, "P": 25.0, "Zr": 15.0}, "how_its_cells_were_made": "The learned potential PET-OMat-S 1.0 cooled 4 melts of about 100 atoms (starting temperature 1800 to 2100 K) at 20 to 23 K/ps, with its pressure corrected to DFT's, to 45% of their starting temperature, and then to 300 K in a few ps. VASP, in r²SCAN at one k-point, with collinear spin from a ferromagnetic start, then relaxed each glass's atoms and volume at 0 K. So fast a quench leaves more disorder than a real glass has, and the composition may really crystallise or unmix.", "cell": "Number 4 of 4. One cell's values scatter about the glass's.", "atoms_in_the_cell": {"Co": 61, "P": 25, "Zr": 15}, "structure": {"method": "A learned potential's quench, relaxed in r²SCAN by VASP.", "cubic_cell_side_angstrom": 10.832, "positions_angstrom": {"Co": [[10.54, 5.92, 9.03], [9.42, 9.75, 9.25], [9.16, 8.72, 4.66], [4.83, 8.78, 0.15], [4.57, 10.75, 9.74], [10.41, 5.43, 6.66], [6.18, 1.56, 10.5], [7.31, 3.82, 10.67], [4.92, 9.28, 4.19], [6.61, 5.66, 9.24], [8.84, 5.85, 0.17], [3.06, 3.71, 7.61], [2.75, 10.71, 8.32], [6.35, 3.28, 5.09], [4.14, 2.23, 5.52], [6.73, 2.95, 8.37], [6.31, 1.31, 6.4], [9.75, 4.81, 3.31], [0.79, 9.15, 5.58], [0.91, 0.41, 6.86], [9.25, 3.62, 1.29], [1.65, 2.39, 5.15], [5.62, 7.01, 5.33], [1.86, 6.92, 9.84], [6.91, 7.6, 7.46], [2.56, 1.93, 9.58], [2.12, 4.56, 9.85], [2.63, 2.85, 1.21], [8.53, 1.98, 7.06], [10.7, 9.84, 3.16], [10.5, 7.82, 10.39], [6.81, 7.39, 0.41], [2.74, 7.64, 1.28], [8.71, 4.07, 8.27], [1.47, 1.0, 2.78], [3.55, 5.07, 1.49], [0.59, 2.9, 10.64], [6.85, 9.6, 9.52], [3.27, 7.52, 5.27], [7.8, 10.25, 7.25], [7.56, 5.3, 2.14], [9.58, 0.06, 5.56], [10.11, 2.22, 4.38], [4.55, 1.71, 8.08], [4.29, 6.45, 10.45], [0.6, 0.51, 9.45], [3.39, 8.51, 9.07], [8.0, 3.14, 3.33], [1.59, 4.49, 3.47], [8.36, 7.47, 9.36], [3.02, 10.78, 5.55], [1.35, 7.25, 7.23], [10.31, 9.98, 0.67], [9.39, 1.11, 2.15], [0.93, 9.09, 8.71], [3.93, 0.66, 2.75], [6.61, 5.15, 6.74], [8.7, 4.03, 5.61], [7.17, 10.51, 4.77], [8.24, 6.46, 5.25], [0.29, 2.96, 2.33]], "P": [[5.6, 7.79, 9.18], [8.05, 1.69, 4.94], [6.67, 5.23, 4.2], [0.72, 0.4, 4.69], [5.13, 0.53, 4.65], [8.48, 6.03, 7.56], [9.81, 4.11, 10.07], [2.97, 2.75, 3.45], [5.93, 5.32, 0.66], [2.64, 6.4, 3.19], [6.5, 0.71, 8.52], [4.21, 1.39, 0.59], [2.61, 8.94, 6.9], [8.36, 9.02, 0.18], [5.13, 3.63, 7.02], [2.6, 1.7, 7.05], [9.84, 0.38, 7.75], [4.26, 9.34, 2.07], [1.56, 5.25, 7.75], [0.2, 4.07, 5.11], [7.57, 2.13, 1.37], [8.54, 10.14, 3.11], [7.21, 8.49, 5.51], [0.35, 1.09, 0.88], [0.61, 8.3, 1.58]], "Zr": [[0.67, 5.54, 1.16], [0.28, 2.93, 7.88], [4.11, 6.28, 7.64], [5.15, 9.6, 6.98], [5.41, 3.17, 2.42], [8.97, 7.56, 2.29], [5.21, 6.97, 2.64], [8.85, 1.47, 10.01], [2.34, 10.2, 0.38], [4.56, 3.72, 9.92], [6.5, 10.49, 1.64], [3.97, 4.84, 4.84], [0.34, 6.76, 4.6], [9.7, 8.28, 7.12], [2.3, 9.15, 3.55]]}}, "density": {"method": "The volume that VASP's r²SCAN gave after the learned potential's quench.", "known_error": "Against 31 measured amorphous metals it was 3% high on average, and its root-mean-square error in a change was 9%.", "g_per_cm3": 7.5}}